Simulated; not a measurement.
{"formula": "BeCN2", "space_group": "Cm", "property": "electronic permittivity and Born charges", "method": {"name": "HSE06 perturbation theory, with the ions held, on the structure from r²SCAN+rVV10", "program": "dft", "known_error": "In our tests of HSE06 on 19 crystals without moments, the electronic permittivity was typically 2% from the measured one, and at worst 35% too low."}, "notes": ["The indices and the reflectance, at normal incidence, hold well below the gap and above the vibrations, and the polarisability is by Clausius and Mossotti's relation. A single permittivity is a mean over directions, and the single index and the reflectance follow from the mean electronic permittivity. The principal indices are listed lowest first, and the birefringence is their spread.", "Tensors have x along a and y in the plane of a and b, and a Born tensor is that of the atom at its site's listed position, with a row for each direction of the field. An element's sites are numbered in the structure's order.", "The structure's stability wasn't tested in HSE06.", "The remaining notes are on the crystal's structure and ground state.", "The gap in r²SCAN+rVV10 is typically 20 to 30% too narrow, by our tests."], "caution": "The crystal's structure or ground state is in some doubt; see the notes after the results.", "structure": {"cell": {"a": 6.622, "b": 2.461, "c": 4.56, "beta": 107.24}, "sites": [["Be", "2a", 0, 0, 0], ["C", "2a", 0.4977, 0, 0.4811], ["N", "2a", 0.0003, 0, 0.6427], ["N", "2a", 0.494, 0, 0.1969]], "relaxed_in": "r²SCAN+rVV10", "starting_structure": "a calculated one from the Alexandria database"}, "values": {"electronic_permittivity": 3.94, "refractive_index": 1.98, "principal_refractive_indices": [1.618, 2.103, 2.186], "birefringence": 0.569, "reflectance_below_the_gap": 0.109, "electronic_polarisability_Å3_per_formula_unit": 4.19, "electronic_permittivity_tensor": [[2.74, 0, -0.46], [0, 4.78, 0], [-0.46, 0, 4.29]], "born_charges_e": [{"site": "Be", "mean": 1.74, "tensor": [[1.19, 0, -0.44], [0, 1.56, 0], [-0.33, 0, 2.47]]}, {"site": "C", "mean": 2.18, "tensor": [[0.54, 0, -0.51], [0, 3.72, 0], [-0.62, 0, 2.27]]}, {"site": "N1", "mean": -1.99, "tensor": [[-0.73, 0, 0.36], [0, -3.36, 0], [0.33, 0, -1.89]]}, {"site": "N2", "mean": -1.93, "tensor": [[-1.01, 0, 0.59], [0, -1.92, 0], [0.63, 0, -2.86]]}]}, "ground_state": {"method": "r²SCAN+rVV10", "program": "dft", "energy_above_hull_meV_per_atom": 117, "magnetic_order": "none"}, "notes_on_the_results": {"notes": ["Light that passes straight through the layers has indices of 2.102 and 2.186, which differ by 0.084.", "The remaining notes are on the crystal's structure and ground state.", "The crystal lies 117 meV per atom above another structure of this formula, one from our own calculations in space group Cmc2_1."]}, "run_times": {"this_property": ["HSE06 single point (4 atoms, 72 k-points): 4 s on 16 vCPUs (Intel Xeon).", "HSE06 DFPT permittivity and Born charges with their ground state (4 atoms, 72 k-points, 288-point k-mesh for the field's response in a reduced basis, 576-point k-mesh for the sum of the electric susceptibility, 75-point k-mesh for the exact exchange in that response): 5.5 min on 16 vCPUs (Intel Xeon).", "Together these used 89 vCPU-minutes."]}}